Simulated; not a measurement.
{"formula": "AgI", "space_group": "F-43m", "property": "relaxed structure and ground state", "method": {"name": "r²SCANh", "program": "dft", "in_general": "The crystal is relaxed with density functional theory in a plane-wave PAW code, using r²SCANh, a hybrid of r²SCAN with a tenth of exact exchange, with spin. DFT starts from a learned potential's guess (PET-MAD or PET-OMat) where that lies near the starting structure, and from the starting structure too where the guess goes far. A few collinear magnetic orders are tried wherever a moment survives, and the relaxation keeps the starting symmetry unless such an order lowers it. All this is at 0 K, for perfectly ordered crystals, without zero-point energy, spin–orbit coupling, a Hubbard U or long-range dispersion forces. Here r²SCAN relaxes each crystal first and searches its magnetic orders. r²SCANh then relaxes it again on a coarser k-mesh, and its energy is corrected to the usual mesh by the change that r²SCAN shows between the two. That leaves an error of about 2 meV per atom in an insulator, and up to 20 in a metal. Where both functionals give a crystal no moments and a gap of over 0.15 eV, and r²SCAN shows that the coarser mesh displaces its structure, that is corrected in the same way.", "caveats": ["Spin–orbit coupling, which is left out, may narrow this gap. In our tests on 207 iodides, pooled over methods from PBE and r²SCAN to hybrids and G₀W₀, it took 0.2 eV off the gap in the median, and up to 0.5."]}, "structure": {"cell": {"a": 6.589}, "sites": [["Ag", "4a", 0, 0, 0], ["I", "4c", 0.25, 0.25, 0.25]], "relaxed_in": "r²SCANh", "starting_structure": "a measured one from the Crystallography Open Database", "before_relaxation": {"space_group": "F-43m", "cell": {"a": 6.499}, "sites": [["Ag", "4a", 0, 0, 0], ["I", "4c", 0.25, 0.25, 0.25]]}}, "values": {"volume_Å3_per_atom": 35.76, "density_g_per_cm3": 5.45, "formation_energy_eV_per_atom": -0.374, "band_gap_eV": 2.47, "least_direct_gap_eV": 2.47, "magnetic_order": "none"}, "measured": ["Measured at an unlisted temperature: a = 6.499 Å (Hull and Keen, Physical Review B, 1999; COD 9011693). The relaxed volume is 4.2% larger."], "notes_on_the_results": {"notes": ["Relaxed AgI: space group F-43m, 2 atoms in the primitive cell, 35.76 Å³ per atom, 5.45 g/cm³", "Neighbours: Ag has 4 I at 2.85 Å [AgI₄ tetrahedron]. I has 4 Ag at 2.85 Å.", "Formation energy: −0.374 eV per atom, from fcc Ag (space group Fm-3m) and solid I₂ (space group Cmce).", "Magnetism: no moments.", "r²SCAN had relaxed the crystal to 35.55 Å³ per atom.", "Band gap (r²SCANh): 2.47 eV, direct, at Γ. Spin–orbit coupling, which is left out, may narrow this gap. In our tests on 207 iodides, pooled over methods from PBE and r²SCAN to hybrids and G₀W₀, it took 0.2 eV off the gap in the median, and up to 0.5. On this structure r²SCAN's gap is 1.82 eV, and direct."]}, "run_times": {"this_calculation": ["r²SCAN single point, 3 runs (2 atoms): from 1 s (4×4×4 k-mesh) to 3 s (5×5×5 k-mesh, spin-polarised) on 4 vCPUs (AMD EPYC), summing to 6 s.", "r²SCAN relaxation, 2 runs (2 atoms, 3 steps): 4 s (8×8×8 k-mesh) and 7 s (5×5×5 k-mesh) on 4 vCPUs.", "r²SCANh relaxation (2 atoms, 4×4×4 k-mesh, 3 steps): 7 s on 16 vCPUs (AMD EPYC).", "r²SCAN single point with band energies, 2 runs (2 atoms, 5×5×5 k-mesh): 1 s (bands at 2 k-points) and 2 s (bands at 47 k-points) on 4 vCPUs (AMD EPYC).", "r²SCANh single point (2 atoms, 5×5×5 k-mesh): 5 s on 16 vCPUs (AMD EPYC).", "Together these used 4.5 vCPU-minutes."]}}